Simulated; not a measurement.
{"what": "the Si 2p, Al 2p and O 1s XPS lines at a defect", "defect": "a vacancy of O", "place": "0.2 Å into the amorphous Al₂O₃ from interface 1, the upper (001) face of Si under Al₂O₃", "stack": "Al₂O₃ on Si(001)", "series": ["XPS lines: the O vacancy in a stack of Al₂O₃ on Si(001), by its depth at interface 1, the upper (001) face of Si under Al₂O₃"], "model": "The clean cell has 255 atoms and is 10.9 × 10.9 Å in the plane. It repeats 17 Å of Si and 15 Å of amorphous Al₂O₃, with no vacuum. The cell is a periodic stack of 17 Å of Si(001), at its own r²SCAN lattice in the plane, and 15 Å of amorphous Al₂O₃, of about 3.2 g/cm³. The channel's two faces have 24 Si–O and 4 Si–H bonds, and 2 Si–Si between their own atoms. The film has just enough oxygen to close every shell. The learned potentials NEP89 and PET-MAD melted the film and cooled it over about 110 ps, with restraints that kept the faces' chosen bonds, the layers and a small dipole, and kept it from crystallising. It was chosen from several such quenches for a clean gap and a weak field in the channel, in r²SCAN. r²SCAN made and undid 12 defects in it, to let it settle, and relaxed its atoms and its period. A real interface has many local structures, and this is only one model. The disorder of so small a cell leaves a built-in field of about 0.7 V/nm in the film, in HSE06, which shifts its levels with depth.", "method": "XPS binding energies by ΔSCF in VASP 6.6.1, with plane waves to 420 eV and PAW potentials, in the screened hybrid HSE06, the meta-GGA r²SCAN and the GGA PBEsol, each self-consistent. A binding energy is the total energy with one core electron taken from one atom, less the ground state's, with the atoms held. The valence electrons relax about the hole. The hole is spherical and has no spin, and the other core electrons are frozen, so there are no multiplets, spin–orbit splittings, satellites or widths. The structures were relaxed beforehand in our DFT code's HSE06. The runs have the one k-point (¼, ¼, ¼). The electron leaves the cell, and the hole's periodic images are removed by this study's own solution of Komsa and Pasquarello's model, with the layers' calculated optical permittivities. That leaves a lone hole at its nearest interface, with the thick layer on each side going on for ever, and with any layer of under 8.5 Å between them as it is. No layer has free carriers. The defect has the lowest form that a search found near its site, from starts that were built by rule or proposed by learned potentials. It's named as it was built, and its bonds show what it became. Only a few of the added and near atoms have a hole. Most near ones were picked for a bond to an added atom or for the largest change of their potential in our DFT code, so they aren't typical. Each charge has the spin that a search for lower electronic states found in our DFT code, and keeps it with the hole. Of the charges that stayed at the defect, those given are up to three that HSE06 has lowest as the Fermi level crosses the gap of Si, with the one at its top, and the neutral one of a bare O vacancy. None under −4 was tried, and those over +4 only for some impurities and added protons. The defect's own images are removed by that model too, with static permittivities, and its cell is lined up with the clean stack at the far atoms. The PAW files are Al_GW, H, O and Si_GW. VASP's warning from BRMIX comes once, as a charged cell's run starts from neutral atoms' densities, and is harmless there. Where mixing didn't settle, a run went on by direct minimisation, and any error from FEXCP is that first try's.", "known_errors": "Against measurements, this study's HSE06 values (r²SCAN's at metals) were off on average by 0.32 eV (28.4%) in 55 shifts of atoms at interfaces or defects (with the right sign in 50 of the 51 of 0.3 eV or more), 0.33 eV (12.1%) in 16 shifts between layers (with the right sign in 16 of the 16 of 0.3 eV or more) and 0.42 eV (42% of a typical shift of 1 eV) in 38 lines counted from another element's or from a metal's Fermi level. Our marks are 25% with nine right signs in ten for each of the first two groups, and 0.5 eV for the third. By those, the first misses. Without GeO₂'s values, whose miss led us to change Ge's PAW file, the first group was 0.29 eV (26.6%) off, and the first misses. 49 more measured values have no calculated one. A measured peak's assignment to a bonding is itself often inferred, and some were measured on another shell, as Ga's and Ge's 3d. Of the shifts in the first two groups, Si's 36 were 0.20 eV (10.8%) off; O's 12 were 0.50 eV (32.1%) off. As a test of the frozen core, HSE06's shifts between gas molecules were set against all-electron ΔSCF in PySCF: Si 2p was, on average over 5 shifts, 0.26 eV (12%) too large; Al 2p was, on average over 2 shifts, 0.15 eV (12%) off; O 1s was, on average over 15 shifts, 0.02 eV (1%) off. In r²SCAN, a cell of twice the area moved six shifts in three clean stacks by up to 0.04 eV (4% of a shift of 1 eV), and a 4 × 4 mesh of k-points by up to 0.01. A shift between two layers includes this model's interface dipole. Its error can only be judged from the band offsets, which have the functional's own error too. In our DFT code's HSE06 its barrier for holes from Si into amorphous Al₂O₃, as a mean over its interfaces, is 0.44 eV (14%) under the median of 4 laboratories' measurements, which span 0.8 eV. Over this study's defects the size checks average 0.02, 0.03 and 0.07 eV at charges 0, ±1 and ±2 (about 9, 3 and 6% of the initial-state changes), though far-reaching forms have none. At ±3 and ±4, where few have one, the correction for the defect's images averages 0.4 eV (25%). No higher charge has one, so those are the least sure. ", "notes": ["With the defect in charge 0, 6 bonds beyond the defect's own atoms have formed or broken, so the changes include a rearrangement of the stack."], "conventions": "A shift is positive where the binding energy is higher, and counts from a layer's mean line in the clean stack: Si 2p from that of the Si and Al 2p and O 1s from that of the amorphous Al₂O₃. A mean line is that of the layer's regular inner atoms, with their mean initial state and the mean screening of up to three of them. A shift's initial-state part is that of the core's Kohn–Sham level in the ground state, and its final-state part is the rest, which comes from how the hole is screened. Each binding energy is calculated as a difference from the same line in a gas, and put on an absolute scale by the measured Si 2p at 107.3 eV in SiH₄ (as given in Ozaki, arXiv:1607.05544, 2016), Al 2p at 79.33 eV in Al(C₅H₇O₂)₃ (as given in Schaaf, Lawrence Berkeley Laboratory preprint LBL-4176, 1975, on an old scale that is probably about 0.2 eV low) and O 1s at 539.9 eV in H₂O (as given in Huang, J. Chem. Theory Comput., 20, 7990, 2024). A shift uses no measured value. The valence edge of Si is its bulk's, at the layer's middle in the clean stack, in each functional's own bands, and a crystal's includes spin–orbit coupling. Its distance from this cell's last filled level is our DFT code's, with r²SCAN's for PBEsol. A measurement from the Fermi level is higher by that level's height over the edge. An IAO charge is an atom's charge in our DFT code's intrinsic atomic orbitals, in HSE06, without the hole. Atoms keep their numbers in the clean stack. A depth counts from the plane that divides two layers, which an interface's own atoms can lie on either side of. Interface 1 is the upper (001) face of Si under Al₂O₃. Interface 2 is the lower (001) face of Si under Al₂O₃. Added atoms follow the last. A change is an atom's binding energy with the defect, less its own in the clean stack. Places in Å count from the defect's centre, with z across the layers.", "mean_lines_of_the_clean_stack": [{"line": "Si 2p", "layer": "Si", "inner_atoms": 72, "of_which_a_hole_counts_in_the_mean": 1, "shift_eV": "the zero", "Si 2p binding energy from the valence edge of Si, eV": {"HSE06": 99.17, "r²SCAN": 99.29, "PBEsol": 99.62}, "standard_deviation_of_their_initial_state_shifts_in_PBEsol_eV": 0.08, "slope_of_the_layer's_initial_state_shifts_along_z_in_PBEsol_eV_per_nm": 0.03, "part of the line that is screening by the other layers, in the continuum model, eV": 0.02}, {"line": "Al 2p", "layer": "amorphous Al₂O₃", "inner_atoms": 40, "of_which_a_hole_counts_in_the_mean": 3, "shift_eV": "the zero", "Al 2p binding energy from the valence edge of Si, eV": {"HSE06": 74.8, "r²SCAN": 75.07, "PBEsol": 75.21}, "standard_deviation_of_their_initial_state_shifts_in_PBEsol_eV": 0.45, "slope_of_the_layer's_initial_state_shifts_along_z_in_PBEsol_eV_per_nm": 0.68, "part of the line that is screening by the other layers, in the continuum model, eV": -0.11}, {"line": "O 1s", "layer": "amorphous Al₂O₃", "inner_atoms": 62, "of_which_a_hole_counts_in_the_mean": 3, "shift_eV": "the zero", "O 1s binding energy from the valence edge of Si, eV": {"HSE06": 531.23, "r²SCAN": 531.54, "PBEsol": 531.76}, "standard_deviation_of_their_initial_state_shifts_in_PBEsol_eV": 0.49, "slope_of_the_layer's_initial_state_shifts_along_z_in_PBEsol_eV_per_nm": 0.68, "part of the line that is screening by the other layers, in the continuum model, eV": -0.12}], "the_same_atoms_in_the_clean_stack": [{"atom": "Si101", "place": "0.2 Å into the Si from interface 1", "bonds_angstrom": {"O112": 1.684, "O107": 1.717, "Si90": 2.381, "Si95": 2.438}, "iao_charge": 1.0, "Si 2p shift, eV": {"HSE06": 2.43, "r²SCAN": 2.42, "PBEsol": 2.16}, "parts_of_PBEsol's_shift_eV": {"initial_state": 1.72, "final_state": 0.44}}, {"atom": "Al202", "place": "2.1 Å into the amorphous Al₂O₃ from interface 1", "bonds_angstrom": {"O183": 1.732, "O245": 1.79, "O234": 1.853, "O107": 1.965, "O112": 2.016}, "iao_charge": 1.32, "Al 2p shift, eV": {"HSE06": -0.17, "r²SCAN": -0.18, "PBEsol": -0.21}, "parts_of_PBEsol's_shift_eV": {"initial_state": 0.11, "final_state": -0.32}}, {"atom": "O113", "place": "1.2 Å into the amorphous Al₂O₃ from interface 1", "bonds_angstrom": {"Si102": 1.592, "Al161": 1.844}, "bond_angles_degrees": [146], "iao_charge": -0.89, "O 1s shift, eV": {"HSE06": -1.17, "r²SCAN": -1.16, "PBEsol": -1.15}, "parts_of_PBEsol's_shift_eV": {"initial_state": -0.46, "final_state": -0.69}}, {"atom": "O112", "place": "1.4 Å into the amorphous Al₂O₃ from interface 1", "bonds_angstrom": {"Si101": 1.684, "Al199": 1.852, "Al202": 2.016}, "bond_angles_degrees": [95, 96, 169], "iao_charge": -0.85, "O 1s shift, eV": {"HSE06": 0.32, "r²SCAN": 0.31, "PBEsol": 0.23}, "parts_of_PBEsol's_shift_eV": {"initial_state": 0.92, "final_state": -0.69}}], "with_the_defect": [{"charge": "0", "net_spin_moment_mu_B": 0, "Fermi levels at which our DFT code's HSE06 has it lowest of the charges that stayed at the defect, in eV over the valence edge of Si where that layer comes nearest, in a gap of 1.13 eV": [0.0, 1.13], "place": "0.2 Å into the amorphous Al₂O₃ from interface 1", "new_bonds_angstrom": {"Si101–Si102": 2.46, "O113–Al202": 1.91, "Al161–O233": 1.98, "O166–Al174": 2.22, "O183–Al199": 1.98}, "broken_bonds_angstrom": {"Al132–O201": 2.48, "Al168–O196": 2.7, "Al175–O251": 2.65}, "atoms_with_a_hole": [{"atom": "Si101", "which": "1.4 Å from the defect's centre", "place": "0.5 Å into the Si from interface 1", "bonds_angstrom": {"O112": 1.683, "Si90": 2.368, "Si95": 2.393, "Si102": 2.455}, "iao_charge": 0.53, "Si 2p shift, eV": {"HSE06": 1.05, "r²SCAN": 1.05, "PBEsol": 0.93}, "parts_of_PBEsol's_shift_eV": {"initial_state": 0.73, "final_state": 0.2}, "change_eV": {"HSE06": -1.38, "r²SCAN": -1.37, "PBEsol": -1.23}, "parts_of_PBEsol's_change_eV": {"initial_state": -0.99, "final_state": -0.24}}, {"atom": "Al202", "which": "1.9 Å from the defect's centre", "place": "2.1 Å into the amorphous Al₂O₃ from interface 1", "bonds_angstrom": {"O245": 1.764, "O183": 1.778, "O112": 1.841, "O113": 1.914, "O234": 1.974}, "iao_charge": 1.3, "Al 2p shift, eV": {"HSE06": -0.27, "r²SCAN": -0.27, "PBEsol": -0.3}, "parts_of_PBEsol's_shift_eV": {"initial_state": 0.09, "final_state": -0.39}, "change_eV": {"HSE06": -0.1, "r²SCAN": -0.08, "PBEsol": -0.09}, "parts_of_PBEsol's_change_eV": {"initial_state": -0.01, "final_state": -0.08}}, {"atom": "O113", "which": "1.8 Å from the defect's centre", "place": "1.2 Å into the amorphous Al₂O₃ from interface 1", "bonds_angstrom": {"Si102": 1.68, "Al202": 1.914, "Al161": 1.99}, "bond_angles_degrees": [90, 110, 155], "iao_charge": -0.85, "O 1s shift, eV": {"HSE06": -0.24, "r²SCAN": -0.26, "PBEsol": -0.28}, "parts_of_PBEsol's_shift_eV": {"initial_state": 0.57, "final_state": -0.85}, "change_eV": {"HSE06": 0.93, "r²SCAN": 0.9, "PBEsol": 0.87}, "parts_of_PBEsol's_change_eV": {"initial_state": 1.03, "final_state": -0.16}}, {"atom": "O112", "which": "1.8 Å from the defect's centre", "place": "1.2 Å into the amorphous Al₂O₃ from interface 1", "bonds_angstrom": {"Si101": 1.683, "Al202": 1.841, "Al199": 2.102}, "bond_angles_degrees": [83, 113, 160], "iao_charge": -0.85, "O 1s shift, eV": {"HSE06": -0.18, "r²SCAN": -0.2, "PBEsol": -0.23}, "parts_of_PBEsol's_shift_eV": {"initial_state": 0.64, "final_state": -0.87}, "change_eV": {"HSE06": -0.51, "r²SCAN": -0.5, "PBEsol": -0.46}, "parts_of_PBEsol's_change_eV": {"initial_state": -0.27, "final_state": -0.19}}], "near_atoms_angstrom": {"Si101": [-1.06, -0.68, -0.69], "Si102": [0.61, 1.12, -0.67], "O112": [-1.24, -0.8, 0.98], "O113": [0.64, 1.37, 0.99], "Al202": [0.26, -0.27, 1.9], "O245": [1.94, -0.82, 1.99], "O183": [-0.77, 0.7, 2.98], "Si95": [-0.12, -2.52, -1.9], "Si94": [2.47, 0.26, -1.99], "Si90": [-2.86, 0.11, -2.02], "Si93": [-0.18, 2.88, -2.03], "O234": [0.02, -1.9, 2.99], "Al161": [0.29, 2.37, 2.67], "Al199": [-2.12, -0.75, 2.88], "Si86": [1.24, -1.23, -3.34], "O115": [1.48, -3.48, 0.9], "Al249": [1.68, -2.61, 2.44]}, "PBEsol's initial-state changes of the near atoms' lines, with no hole, eV": {"Si101 2p": -0.99, "Si102 2p": -0.28, "O112 1s": -0.27, "O113 1s": 1.03, "Al202 2p": -0.01, "O245 1s": 0.18, "O183 1s": 0.71, "Si95 2p": -0.12, "Si94 2p": 0.12, "Si90 2p": -0.11, "Si93 2p": 0.07, "O234 1s": 0.23, "Al161 2p": 0.78, "Al199 2p": 0.42, "Si86 2p": -0.17, "O115 1s": 0.1, "Al249 2p": 0.17}}], "agreement_of_the_functionals_on_the_changes": {"margin": 0.1, "all methods": {"on_each_atom's_sign": {"agree": 3, "disagree": 0, "too_close_to_tell": 1}, "on_each_pair's_order": {"agree": 6, "disagree": 0}}, "r²SCAN against HSE06": {"on_each_atom's_sign": {"agree": 3, "disagree": 0, "too_close_to_tell": 1}, "on_each_pair's_order": {"agree": 6, "disagree": 0}, "mean_difference": 0.0025, "mean_absolute_difference_as_percent_of_the_mean_size": 2.4, "mean_absolute_difference_in_changes_between_atoms_as_percent_of_their_mean_size": 2.0}, "PBEsol against HSE06": {"on_each_atom's_sign": {"agree": 3, "disagree": 0, "too_close_to_tell": 1}, "on_each_pair's_order": {"agree": 6, "disagree": 0}, "mean_difference": 0.0375, "mean_absolute_difference_as_percent_of_the_mean_size": 9.2, "mean_absolute_difference_in_changes_between_atoms_as_percent_of_their_mean_size": 9.1}}, "median minutes for one hole on 32 CPUs, with each functional starting from the last one's orbitals": {"PBEsol": 3.3, "r²SCAN": 4.0, "HSE06": 17.9}, "run_times": ["single points of the ground state in VASP, in PBEsol, then r²SCAN, then HSE06, 2 runs (254 to 255 atoms): 1,375 to 2,202 s each on 32 vCPUs (AMD EPYC, Intel Xeon).", "single points with a core hole in VASP, in PBEsol, then r²SCAN, then HSE06, 15 runs (254 to 255 atoms): 1,180 to 2,354 s each on 32 vCPUs (AMD EPYC, Intel Xeon)."]}